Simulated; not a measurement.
{"formula": "Nd2CuO4", "space_group": "I4/mmm", "property": "relaxed structure and ground state", "method": {"name": "vdW-DF3-opt2", "program": "VASP 6.6.1", "in_general": "The crystal is relaxed with density functional theory in VASP, a plane-wave PAW code, using vdW-DF3-opt2, a nonlocal van der Waals functional, with spin. DFT starts from a learned potential's guess (PET-MAD or PET-OMat) where that lies near the starting structure, and from the starting structure too where the guess goes far. A few collinear magnetic orders are tried wherever a moment survives, and the relaxation keeps the starting symmetry unless such an order lowers it. All this is at 0 K, for perfectly ordered crystals, without zero-point energy, spin–orbit coupling or a Hubbard U. VASP gives the energies, forces and stresses, and our own optimiser moves the atoms and the cell, with the stress corrected for the finite cutoff.", "caveats": ["Holding 4f in the core can leave false steps in formation energy against La and Lu, which keep it in the valence. We haven't measured them in vdW-DF3-opt2. A frozen 4f shell overstates the lanthanides' contraction. In our r²SCAN tests against measured cells, insulators' volumes were typically 2% too large with Pr or Nd and 1 to 2% too small with Dy to Tm, against 0.5% too large with Y, La or Lu.", "The ground state's runs didn't search the filling of the open d or f shell, so a state of lower energy, perhaps with a gap, may have been missed.", "Our PAW files hold the 4f electrons of Nd in the core, as those of a trivalent ion, so its 4f moments and levels are left out unless a method treats that shell by name."]}, "notes": ["Nd is calculated as trivalent, with its 4f electrons held in the core, so their moment and levels are left out.", "Holding 4f in the core can leave false steps in formation energy against La and Lu, which keep it in the valence. We haven't measured them in vdW-DF3-opt2. A frozen 4f shell overstates the lanthanides' contraction. In our r²SCAN tests against measured cells, insulators' volumes were typically 2% too large with Pr or Nd and 1 to 2% too small with Dy to Tm, against 0.5% too large with Y, La or Lu."], "structure": {"cell": {"a": 3.949, "c": 12.217}, "sites": [["Nd", "4e", 0, 0, 0.351], ["Cu", "2a", 0, 0, 0], ["O", "4c", 0, 0.5, 0], ["O", "4d", 0, 0.5, 0.25]], "relaxed_in": "vdW-DF3-opt2", "starting_structure": "a measured one from the Crystallography Open Database", "before_relaxation": {"space_group": "I4/mmm", "cell": {"a": 3.949, "c": 12.187}, "sites": [["Nd", "4e", 0, 0, 0.3511], ["Cu", "2a", 0, 0, 0], ["O", "4c", 0, 0.5, 0], ["O", "4d", 0, 0.5, 0.25]]}}, "values": {"volume_Å3_per_atom": 13.61, "density_g_per_cm3": 7.25, "formation_energy_eV_per_atom": -2.773, "band_gap_eV": 0.0, "magnetic_order_without_4f_moments": "ferromagnetic", "net_spin_moment_without_4f_moments_μB_per_formula_unit": 0.09, "largest_atomic_spin_moment_without_4f_moments_μB": 0.05}, "measured": ["Measured at 293 K: a = 3.949 Å and c = 12.187 Å (Makarova et al., Acta Crystallographica B, 1996; COD 2101454). The relaxed volume is 0.2% larger. In the measured cell, the relaxed fractional coordinates put every atom within 0.01 Å of its measured place."], "notes_on_the_results": {"notes": ["Relaxed Nd₂CuO₄: space group I4/mmm, 7 atoms in the primitive cell, 13.61 Å³ per atom, 7.25 g/cm³", "Neighbours: Nd has 8 O (4 at 2.33 and 4 at 2.69 Å) [NdO₈ cube]. Cu has 4 O at 1.97 Å [CuO₄ square]. O1 has 2 Cu at 1.97 Å (180° apart) and 4 Nd at 2.69 Å. O2 has 4 Nd at 2.33 Å. The shortest Nd–Cu distance is 3.33 Å, Nd–Nd 3.64 Å and Cu–Cu 3.95 Å.", "Formation energy: −2.773 eV per atom, from double hcp Nd (space group P6_3/mmc), fcc Cu (space group Fm-3m) and O₂ molecules.", "Magnetism: undecided, since the lowest states are too close to rank with confidence. The results here are for one of them, which is ferromagnetic, with a net moment of 0.09 μB per formula unit (μ₀M = 0.010 T). The pairs that O bridges at over 140° are Cu–O–Cu at 3.95 Å (180°). The moments within atomic spheres, whose radii are about 0.4 of each atom's shortest bond and so grow with it, are Cu 0.05 μB. Nd's 4f moment is left out, since its 4f electrons are held in the core.", "This is the lowest state found from five collinear starts. On the structure relaxed from parallel spins, rougher runs with fewer k-points give the states these energies in meV per Cu, by the share of Cu–Cu pairs that are opposed: all at 3.95 Å (0.2 μB on Cu), −7.9; parallel (0.2 μB on Cu), −6.1; no moments, 0. With the full k-points, and relaxed only where that promised a gain, the best other state lies within 0.1 meV per Cu of it.", "Band gap (vdW-DF3-opt2): none, so it is a metal. The density of states at the Fermi level, averaged over about 0.1 eV, is 0.11 per eV per atom. Its spin polarisation is 4%, in favour of the minority spin."]}, "run_times": {"this_calculation": ["VASP, vdW-DF3-opt2 single point, 14 runs: from 17 s (7 atoms, 147 k-points, light settings) to 4.9 min (14 atoms, 256 k-points, spin-polarised) on 16 vCPUs, summing to 19 min.", "The learned potential PET-OMat, finite-difference Hessian to precondition DFT's relaxation (7 atoms): 8 s on 4 vCPUs (Intel Xeon).", "VASP, vdW-DF3-opt2 relaxation (7 atoms, 243 k-points, 3 steps): 91 s on 16 vCPUs (AMD EPYC).", "VASP, vdW-DF3-opt2 single point with band energies (7 atoms, 512 k-points, bands at 127 k-points, spin-polarised): 2.0 min on 16 vCPUs (AMD EPYC).", "Together these used 6.1 vCPU-hours."]}}